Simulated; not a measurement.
{"formula": "CrMnAs", "space_group": "P4/nmm", "property": "magnetocrystalline anisotropy and orbital moments", "method": {"name": "r²SCAN with spin–orbit coupling, in the projected form, by second variation, summed by tetrahedra", "program": "dft", "known_error": "On 20 ferromagnetic metals in our tests, given their measured structures and orders, it had the measured easy direction for 16 and the anisotropy constant within a factor of two for 10, but another order can reverse its sign. r²SCAN has no unique form for spins that can tilt. On 60 random magnets with small cells, in the DFT code but with smearing, older PAW data and coarser k-meshes, the spin–orbit part in its multicollinear form, which we trust less, differed from the projected form's by a median of 21%, and had the other sign for 6. In the projected form, second variation came within 10% of self-consistent runs for 56 of the 58 of those that had both."}, "notes": ["The anisotropy is for 0 K, and includes the dipolar energy. We haven't tested the orbital moments against measurements.", "The remaining notes are on the crystal's structure and ground state.", "r²SCAN puts the magnetic metals Cr, Fe and Co too low in energy beside many of their compounds, so one that has been made can seem unstable, most of all where that element is among its competing phases.", "r²SCAN can give a metal moments that are too large, or that the real one lacks, and can choose the wrong order.", "r²SCAN's large moments on Cr or Mn made several metals' volumes over 5% too large in our tests."], "caution": "The crystal's structure or ground state is in some doubt; see the notes after the results.", "values": {"anisotropy_constant_MJ_per_m3": 0.82, "anisotropy_energy_meV_per_magnetic_atom": 0.12, "easy_axis": "a", "hard_axis": "b", "direction_is_clear_of_the_k_point_error": true, "orbital_moments_μB": {"spins along a": {"Cr": -0.01, "Mn": 0.015}, "spins along c": {"Cr": -0.006, "Mn": 0.015}}}, "structure": {"origin_choice": 2, "cell": {"a": 3.883, "c": 6.407}, "sites": [["Cr", "2a", 0.75, 0.25, 0], ["Mn", "2c", 0.25, 0.25, 0.3387], ["As", "2c", 0.25, 0.25, 0.733]], "relaxed_in": "r²SCAN", "starting_structure": "a calculated one from the Open Quantum Materials Database"}, "ground_state": {"method": "r²SCAN", "program": "dft", "energy_above_hull_meV_per_atom": 33, "magnetic_order": "antiferromagnetic"}, "notes_on_the_results": {"notes": ["In the calculated order, spins are opposed in all of the Cr–Cr pairs at 2.75 Å and in half of the Cr–Mn pairs at 2.91 Å. The real crystal's pattern can be another.", "Spin–orbit coupling is added to the collinear state by second variation. In r²SCAN the spin moments within atomic spheres are Cr ±3.13, Mn ±4.00, As ±0.03 μB. The magnetic atoms are taken to be those of Cr and Mn.", "The easiest direction is a. Spins along c cost 0.123 meV per magnetic atom more, and along b, the hardest, 0.133. The barrier between the first two is K = 0.82 MJ/m³, to within about 0.03 from the k-points and how they are summed. The order has less symmetry than the crystal, and these directions are for one of its domains.", "In meV per magnetic atom, the energy along c less that along a is made of +0.082 from spin–orbit coupling in second variation with smearing, +0.008 from removing the smearing and +0.033 from the dipolar fields between the atoms (without a sample's shape). Half the change in each element's spin–orbit energy is Cr +0.040, Mn +0.041, As +0.000. That splits what two elements cause together equally between them, and would add up to the first part if second order were exact.", "Orbital moments are means over a site's atoms, projected on orthogonalised (Löwdin) atomic orbitals, in second variation, and positive where parallel to the atom's spin.", "The dipolar part is summed over the spin density of the run without spin–orbit coupling. It leaves out each atom's field on itself, taking an atom to be all the points that lie nearest to it. With touching spheres as the atoms, it would be +0.034 meV per magnetic atom, in place of +0.033.", "In its projected form, r²SCAN sees the spin density only along the direction that is being tested, so a tilt of the spins away from that direction has no exchange field.", "The finest k-mesh has 11,664 points. The directions' energies are summed on it by tetrahedra, which have no smearing but converge more slowly with the k-mesh. The density, the spin and orbital moments and the elements' shares have a Gaussian smearing of 0.1 eV. The PAW data and the cutoff, of 528 eV, are the defaults of the DFT code.", "The remaining notes are on the crystal's structure and ground state.", "In its magnetic order, a distortion strains the crystal by up to 0.5% and shifts atoms by up to 0.05 Å, which is averaged out in the structure that is given."]}, "run_times": {"this_property": ["r²SCAN single point (6 atoms, 432 k-points, spin-polarised): 36 s on 4 vCPUs (Intel Xeon).", "NumPy and SciPy, dipolar sum over the spin density: 5 s on 4 vCPUs (Intel Xeon).", "r²SCAN single point with force-theorem magnetic anisotropy, continued from the converged state, 2 runs (6 atoms, 432 k-points, spin-polarised): 4.9 min (3,456-point k-mesh for the non-self-consistent bands) and 11 min (11,664-point k-mesh for the non-self-consistent bands) on 4 vCPUs (Intel Xeon).", "Together these used 66 vCPU-minutes."]}}